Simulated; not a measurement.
{"material": "amorphous Si₅₃Y₂₄Zr₂₃ oxynitride with 30% N", "family": "silicate glasses and oxynitrides", "design": {"base": "Si", "second": "Zr", "second_percent": 23, "third": "Y", "third_percent": 24, "fourth": null, "fourth_percent": 0, "nitrogen": 30}, "nominal_atomic_percent": {"N": 18.61, "O": 43.43, "Si": 20.12, "Y": 9.11, "Zr": 8.73}, "method": "The learned potential PET-MAD-S 1.6 cooled 6 melts of about 101 atoms (starting temperature 3900 to 4400 K) at 85 to 96 K/ps, with its pressure corrected to DFT's, to 45% of their starting temperature, and then to 300 K in a few ps. r²SCAN+rVV10 then relaxed each glass's atoms and volume at 0 K. Springs kept the hot anions from pairing. So fast a quench leaves more disorder than a real glass has, and the composition may really crystallise or unmix. VASP then calculated the cells in r²SCAN+rVV10 at one k-point, without spin. A cell counts as relaxed if no force is over 0.15 eV/Å. A learned potential proposes how the ions follow a strain or a field, and directions in which it slides are pinned. That can leave one cell's modulus a fifth too high. The moduli are Voigt's averages, an upper bound. Neighbours are counted within 1.32 times the cation's usual distance to its three nearest anions, and their means are over the cations. The mean bond length averages each kind of bond's median. The formation energy is from the elements' crystals and molecules, whose runs had their own cutoff and k-meshes, with no correction. The electrons' responses are plain r²SCAN's. The spectrum is of independent electrons on a finer mesh, with the empty bands raised by HSE06's shift. Tauc's line is fitted where α is 30,000 to 200,000 per cm, and no gap is given where it ends well below the cells' lowest transitions. The index is at 633 nm, from ε∞ in a finite field, with that spectrum's dispersion.", "check_against_measurements": {"summary": "Against measurements on dense films and bulk glasses of oxides and oxynitrides, this method's mean error, and its root-mean-square error in a change, were: density 1% low and 5% (45 cases); Young's modulus 18% low and 21% (29 cases); index 1% high and 3% (34 cases); dielectric constant κ 3% low and 37% (76 cases); Tauc gap 13% low and 23% (31 cases, and 1 with no value). Over amorphous materials of all sorts, they were 1% high and 2% for 50 bond lengths, and 1% high and 13% for 53 coordination numbers. No formation energy or thermal conductivity was compared.", "properties": {"density": {"bar": "met", "least_change_taken_as_resolved": "12%"}, "Young's modulus": {"bar": "missed, with an error in a change of 21% (23% among films), against a bar of 11% and 64% for predicting no change", "least_change_taken_as_resolved": "26%"}, "refractive index": {"bar": "missed, with an error in a change of 4.1% among films, against a bar of 3.5% and 19% for predicting no change", "least_change_taken_as_resolved": "7%"}, "dielectric constant κ": {"bar": "missed, with an error in a change of 37% (45% among films), against a bar of 15% and 90% for predicting no change", "least_change_taken_as_resolved": "45%"}, "Tauc gap": {"bar": "missed, with an error in a change of 23%, against a bar of 9% and 39% for predicting no change", "least_change_taken_as_resolved": "26%"}, "mean bond length": {"bar": "missed, with an error in a change of 2.7% among films, against a bar of 2% and 22% for predicting no change", "least_change_taken_as_resolved": "4%"}, "mean coordination number": {"bar": "missed, with an error in a change of 13% (15% among films), against a bar of 10% and 69% for predicting no change", "least_change_taken_as_resolved": "17%"}}}, "density_g_per_cm3": {"mean": 4.047, "standard_error": 0.046, "cells": 6}, "youngs_modulus_gpa": {"mean": 119.281, "standard_error": 5.676, "cells": 6}, "refractive_index": {"mean": 1.973, "standard_error": 0.012, "cells": 4}, "static_dielectric_constant": {"mean": 13.138, "standard_error": 0.526, "cells": 4}, "tauc_gap_ev": {"mean": 3.989, "standard_error": 0.082, "cells": 4}, "mean_coordination": {"mean": 5.083, "standard_error": 0.056, "cells": 6}, "mean_bond_length_angstrom": {"mean": 2.021, "standard_error": 0.005, "cells": 6}, "formation_energy_ev_per_atom": {"mean": -2.716, "standard_error": 0.008, "cells": 6}, "reuss_lower_bound_on_youngs_modulus_gpa": 110.56, "neighbours": {"N": {"Si": {"number": 1.699, "median_distance_angstrom": 1.706}, "Y": {"number": 0.867, "median_distance_angstrom": 2.434}, "Zr": {"number": 0.982, "median_distance_angstrom": 2.197}}, "O": {"Si": {"number": 1.133, "median_distance_angstrom": 1.644}, "Y": {"number": 1.004, "median_distance_angstrom": 2.347}, "Zr": {"number": 0.783, "median_distance_angstrom": 2.154}}, "Si": {"N": {"number": 1.574, "median_distance_angstrom": 1.706}, "O": {"number": 2.443, "median_distance_angstrom": 1.644}}, "Y": {"N": {"number": 1.782, "median_distance_angstrom": 2.434}, "O": {"number": 4.8, "median_distance_angstrom": 2.347}}, "Zr": {"N": {"number": 2.094, "median_distance_angstrom": 2.197}, "O": {"number": 3.887, "median_distance_angstrom": 2.154}}}, "spectrum": {"note": "Near and below the gap it includes the defect states that so fast a quench leaves.", "photon_energy_ev": [3.0, 3.5, 4.0, 4.5, 5.0, 5.5, 6.0, 6.5, 7.0], "epsilon_2": [0.0, 0.0, 0.016, 0.136, 0.621, 1.005, 1.769, 2.314, 2.748]}, "notes_on_the_results": {"remarks": ["HSE06's highest filled and lowest empty levels at Γ, which may be a defect's, lie 3.84, 4.08, 4.11, 4.26 eV apart in the cells. It puts the six levels on each side of the gap 0.98 eV further apart, on average, than r²SCAN does.", "Tauc's line is fitted to the cells' mean r²SCAN spectrum of independent electrons, raised by that much, where α is 30,000 to 200,000 cm⁻¹. α first reaches 10,000 cm⁻¹ at 4.40 eV and 100,000 cm⁻¹ at 5.40 eV.", "The cells' own indices are 1.945, 1.993, 1.958, 1.994, and those cells' mean density is 4.043 g/cm³."]}, "run_times": ["melt and quench on the learned potential PET-MAD-S 1.6 (with VASP's single points, to correct its pressure), 6 runs (100 to 103 atoms): 3,221 to 3,569 s each on 4 vCPUs (Intel Xeon).", "r²SCAN+rVV10 relaxation in VASP, 6 runs (100 to 103 atoms): 281 to 1,370 s each on 16 vCPUs (AMD EPYC, Intel Xeon).", "r²SCAN response to a field in VASP, 4 runs (100 to 103 atoms): 846 to 2,690 s each on 16 vCPUs (AMD EPYC, Intel Xeon).", "r²SCAN+rVV10 force constants in VASP, 4 runs (100 to 103 atoms): 518 to 1,537 s each on 16 vCPUs (AMD EPYC).", "r²SCAN+rVV10 elastic constants in VASP, 6 runs (100 to 103 atoms): 727 to 1,200 s each on 16 vCPUs (AMD EPYC, Intel Xeon).", "HSE06 levels in VASP, 4 runs (100 to 103 atoms): 209 to 339 s each on 16 vCPUs (AMD EPYC).", "r²SCAN optical spectrum in VASP, 4 runs (100 to 103 atoms): 539 to 1,161 s each on 16 vCPUs (AMD EPYC, Intel Xeon)."]}